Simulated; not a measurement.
{"series": "Core levels of the products of the adsorption of the dimethylaminosilanes on bare Ta(110)", "what_changes": "the number of amino groups", "about": "These values are gathered from the members' own records, and the series may have further members that aren't given here. A pair of members is compared in the methods that have both. The methods disagree on it if two put it in opposite orders, each by more than any stated margin, and it's otherwise too close to tell if one is within that margin. Signs are counted likewise. A percentage is null where the mean size is within the margin. Agreement between methods doesn't show that they're right.", "quantities": [{"quantity": "Si 2p3/2 binding energy from the Fermi level, in eV", "methods_and_checks": ["Plane-wave PAW DFT in VASP 6.6.1, as the difference of total energies with and without a core hole, corrected on a surface for the hole's periodic images. Each functional takes the same structure, which r²SCAN+rVV10 in our DFT code relaxed, mostly from a learned potential's proposal. Each element's binding energies are tied to one measured line, so the functionals' agreement on their size shows little, and it's their changes between members that test them. The runs have a frozen core, and on our test molecules r²SCAN's 2p shifts of Al, Si, P and S were on average 6 to 7% larger than all-electron PySCF's, by up to 0.6 eV, and some metals' were off by as large a share or more. A small shift whose initial- and final-state parts nearly cancel can be off by a larger one. A member with unlike atoms of an element gives the sort that its note names. Unless the quantity names an element, that atom can be of another element from one member to the next, as the one that binds comes first. Outside metals each face has its own zero, its vacuum level, so a change of binding energy between faces includes that of their potentials, and spectra wouldn't show it as it stands. Members can differ in their site and coverage, and their own records have the known errors."], "members": [{"member": "SiH4", "note": "2p3/2 of Si in SiH, bonded to H, and to 4 Ta of the surface; its sort is unchecked against measurements", "r²SCAN": 98.22, "RPBE": 98.36, "PBEsol": 98.49}, {"member": "SiH(NMe2)3", "note": "2p3/2 of Si in C6H18N3Si, bonded to 3 N, and to Ta of the surface; its own record has a doubt; its sort is unchecked against measurements", "r²SCAN": 100.67, "RPBE": 100.67, "PBEsol": 100.68}], "agreement": {"margin": 0.1, "all methods": {"on_each_member's_sign": {"agree": 2, "disagree": 0}, "on_each_pair's_order": {"agree": 1, "disagree": 0}}, "RPBE against r²SCAN": {"on_each_member's_sign": {"agree": 2, "disagree": 0}, "on_each_pair's_order": {"agree": 1, "disagree": 0}, "mean_difference": 0.07, "mean_absolute_difference_as_percent_of_the_mean_size": 0.1, "mean_absolute_difference_in_changes_between_members_as_percent_of_their_mean_size": 5.7}, "PBEsol against r²SCAN": {"on_each_member's_sign": {"agree": 2, "disagree": 0}, "on_each_pair's_order": {"agree": 1, "disagree": 0}, "mean_difference": 0.14, "mean_absolute_difference_as_percent_of_the_mean_size": 0.1, "mean_absolute_difference_in_changes_between_members_as_percent_of_their_mean_size": 10.6}}}, {"quantity": "shift of the named atom's line from the free molecule's, in eV", "methods_and_checks": ["Plane-wave PAW DFT in VASP 6.6.1, as the difference of total energies with and without a core hole, corrected on a surface for the hole's periodic images. Each functional takes the same structure, which r²SCAN+rVV10 in our DFT code relaxed, mostly from a learned potential's proposal. Each element's binding energies are tied to one measured line, so the functionals' agreement on their size shows little, and it's their changes between members that test them. The runs have a frozen core, and on our test molecules r²SCAN's 2p shifts of Al, Si, P and S were on average 6 to 7% larger than all-electron PySCF's, by up to 0.6 eV, and some metals' were off by as large a share or more. A small shift whose initial- and final-state parts nearly cancel can be off by a larger one. A member with unlike atoms of an element gives the sort that its note names. Unless the quantity names an element, that atom can be of another element from one member to the next, as the one that binds comes first. Outside metals each face has its own zero, its vacuum level, so a change of binding energy between faces includes that of their potentials, and spectra wouldn't show it as it stands. Members can differ in their site and coverage, and their own records have the known errors."], "members": [{"member": "SiH4", "note": "2p3/2 of Si in SiH, bonded to H, and to 4 Ta of the surface; counted from free SiH4's Si bonded to 4 H; its sort is unchecked against measurements", "r²SCAN": -3.99, "RPBE": -4.08, "PBEsol": -3.73}, {"member": "SiH(NMe2)3", "note": "2p3/2 of Si in C6H18N3Si, bonded to 3 N, and to Ta of the surface; counted from free SiH(NMe2)3's Si bonded to H and 3 N; its own record has a doubt; its sort is unchecked against measurements", "r²SCAN": -0.61, "RPBE": -0.73, "PBEsol": -0.52}], "agreement": {"margin": 0.1, "all methods": {"on_each_member's_sign": {"agree": 2, "disagree": 0}, "on_each_pair's_order": {"agree": 1, "disagree": 0}}, "RPBE against r²SCAN": {"on_each_member's_sign": {"agree": 2, "disagree": 0}, "on_each_pair's_order": {"agree": 1, "disagree": 0}, "mean_difference": -0.105, "mean_absolute_difference_as_percent_of_the_mean_size": 4.6, "mean_absolute_difference_in_changes_between_members_as_percent_of_their_mean_size": 0.9}, "PBEsol against r²SCAN": {"on_each_member's_sign": {"agree": 2, "disagree": 0}, "on_each_pair's_order": {"agree": 1, "disagree": 0}, "mean_difference": 0.175, "mean_absolute_difference_as_percent_of_the_mean_size": 7.6, "mean_absolute_difference_in_changes_between_members_as_percent_of_their_mean_size": 5.0}}}, {"quantity": "shift from the substrate's own line, of a surface atom that the species has changed, in eV", "methods_and_checks": ["Plane-wave PAW DFT in VASP 6.6.1, as the difference of total energies with and without a core hole, corrected on a surface for the hole's periodic images. Each functional takes the same structure, which r²SCAN+rVV10 in our DFT code relaxed, mostly from a learned potential's proposal. Each element's binding energies are tied to one measured line, so the functionals' agreement on their size shows little, and it's their changes between members that test them. The runs have a frozen core, and on our test molecules r²SCAN's 2p shifts of Al, Si, P and S were on average 6 to 7% larger than all-electron PySCF's, by up to 0.6 eV, and some metals' were off by as large a share or more. A small shift whose initial- and final-state parts nearly cancel can be off by a larger one. A member with unlike atoms of an element gives the sort that its note names. Unless the quantity names an element, that atom can be of another element from one member to the next, as the one that binds comes first. Outside metals each face has its own zero, its vacuum level, so a change of binding energy between faces includes that of their potentials, and spectra wouldn't show it as it stands. Members can differ in their site and coverage, and their own records have the known errors."], "members": [{"member": "SiH4", "note": "4f7/2 of surface Ta bonded to H and 10 Ta, and to Si of the species; its sort is unchecked against measurements", "r²SCAN": 0.24, "RPBE": 0.23, "PBEsol": 0.22}, {"member": "SiH(NMe2)3", "note": "4f7/2 of surface Ta bonded to 10 Ta, and to N of the species; its own record has a doubt; its sort is unchecked against measurements", "r²SCAN": 0.68, "RPBE": 0.63, "PBEsol": 0.64}], "agreement": {"margin": 0.1, "all methods": {"on_each_member's_sign": {"agree": 2, "disagree": 0}, "on_each_pair's_order": {"agree": 1, "disagree": 0}}, "RPBE against r²SCAN": {"on_each_member's_sign": {"agree": 2, "disagree": 0}, "on_each_pair's_order": {"agree": 1, "disagree": 0}, "mean_difference": -0.03, "mean_absolute_difference_as_percent_of_the_mean_size": 6.5, "mean_absolute_difference_in_changes_between_members_as_percent_of_their_mean_size": 9.1}, "PBEsol against r²SCAN": {"on_each_member's_sign": {"agree": 2, "disagree": 0}, "on_each_pair's_order": {"agree": 1, "disagree": 0}, "mean_difference": -0.03, "mean_absolute_difference_as_percent_of_the_mean_size": 6.5, "mean_absolute_difference_in_changes_between_members_as_percent_of_their_mean_size": 4.5}}}]}